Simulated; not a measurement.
{"formula": "Al8C3N4", "space_group": "R-3m", "property": "vacancy", "of": {"defect": "Al vacancy", "charge": 0}, "method": {"name": "r²SCAN supercell, relaxed in a fixed cell", "program": "dft", "known_error": "In 25 pure metals the vacancy's energy was 0.3 eV from the measured one on average and up to 1.1 eV off; no alloy or metallic compound was checked, and of magnetic compounds only two oxides, whose O vacancies were 0.3 and 0.9 eV too high."}, "notes": ["An element's sites are numbered in the order in which the structure lists them."], "values": {"formation_energy_with_its_atom_put_in_its_element_eV": null, "element_as": null, "change_of_net_moment_muB": null}, "structure": {"cell": {"a": 3.213, "c": 55.348}, "sites": [["Al", "6c", 0, 0, 0.0627], ["Al", "6c", 0, 0, 0.1501], ["Al", "6c", 0, 0, 0.2252], ["Al", "6c", 0, 0, 0.3158], ["C", "3a", 0, 0, 0], ["C", "6c", 0, 0, 0.1901], ["N", "6c", 0, 0, 0.0958], ["N", "6c", 0, 0, 0.2826]], "relaxed_in": "r²SCAN", "starting_structure": "a measured one from the Crystallography Open Database"}, "ground_state": {"method": "r²SCAN", "program": "dft", "energy_above_hull_meV_per_atom": 116, "magnetic_order": "none"}, "notes_on_the_results": {"notes": ["Its energy isn't settled. The electrons or holes that it frees crowd the bands of so small a supercell, which can make its energy far too high. In a supercell of 105 atoms that repeats every 8.5 Å, the calculation gave −0.20 eV for the vacancy on Al4, against fcc Al (space group Fm-3m). A lone vacancy's energy in this crystal may be very different, so nothing here counts as a value. A learned potential (PET-OMat) gave DFT its first guess."]}, "run_times": {"this_property": ["The learned potential PET-OMat, relaxations of a supercell with a vacancy (104 atoms, 4 defect positions): 49 s on 16 vCPUs (Intel Xeon).", "r²SCAN relaxation in a fixed cell, 2 runs (24 k-points): 91 s (105 atoms, 6 steps) and 93 s (104 atoms, 7 steps) on 16 vCPUs (AMD EPYC).", "r²SCAN single point, 3 runs: from 22 s (15 atoms, 1,029 k-points) to 5.1 min (104 atoms, 147 k-points) on 16 vCPUs (AMD EPYC), summing to 6.4 min.", "r²SCAN single point (15 atoms, 168 k-points): 13 s on 4 vCPUs (AMD EPYC).", "Together these used 2.8 vCPU-hours.", "Its runs, timed or not, include those on the perfect crystal, but not any shared ones behind its element's energy."]}}